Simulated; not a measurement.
{"formula": "Ni3SiS4", "space_group": "C2", "property": "Bader charges", "method": {"name": "r²SCAN, with Bader's analysis of the density", "program": "our DFT code", "known_error": "In our tests on over 100 crystals, our DFT code's and VASP's mean charges of an element differed by 0.01 e in the median, and by about 0.3 e at most, in perchlorates, where our DFT code's match a calculation with all the electrons."}, "notes": ["A Bader charge is not an oxidation state: in a salt it's usually smaller, and in an alloy it also counts how the atoms share the space.", "Our own script averages the atoms' charges, and gives any maximum of the density on a bond between two like atoms of a non-metal or metalloid to those atoms.", "Electrons between the atoms, as in an electride, count as an atom's unless the density has a maximum there.", "The remaining notes are on the crystal's structure and ground state.", "Without a U, r²SCAN can turn an insulating sulfide or selenide with moments into a metal, as r²SCAN did GaV₄S₈ in our tests, though most such metals had no gap in HSE06 either.", "r²SCAN can give a metal moments that are too large, or that the real one lacks, and can choose the wrong order."], "caution": "The crystal's structure or ground state is in some doubt; see the notes after the results.", "values": {"mean_charges_e": {"Ni": 0.62, "Si": 2.56, "S": -1.11}, "mean_basin_volumes_Å3": {"Ni": 12.7, "Si": 6.3, "S": 22.2}}, "structure": {"cell": {"a": 11.223, "b": 5.05, "c": 5.179, "beta": 114.81}, "sites": [["Ni", "2a", 0, 0, 0], ["Ni", "4c", 0.2498, 0.9662, 0.7604], ["Si", "2b", 0, 0.4954, 0.5], ["S", "4c", 0.1214, 0.2501, 0.8521], ["S", "4c", 0.1232, 0.7351, 0.3664]], "relaxed_in": "r²SCAN", "starting_structure": "a calculated one from the Open Quantum Materials Database"}, "ground_state": {"method": "r²SCAN", "program": "our DFT code", "energy_above_hull_meV_per_atom": 75, "magnetic_order": "antiferromagnetic"}, "notes_on_the_results": {"notes": ["The remaining notes are on the crystal's structure and ground state.", "The crystal's relaxation began in space group I-42m with 8 atoms in the primitive cell, and didn't keep that symmetry.", "Against the structure on which the magnetic orders were first compared, the lowest one's relaxation strains the crystal by up to 3.1% and shifts atoms by up to 0.12 Å."]}, "run_times": {"this_property": ["Our DFT code, r²SCAN single point with Bader charges (16 atoms, 500 k-points, spin-polarised): 3.9 min on 16 vCPUs (Intel Xeon)."]}}